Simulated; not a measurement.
{"formula": "RbAuUSe3", "space_group": "Cmcm", "property": "orbital make-up of the electronic states", "method": {"name": "r²SCAN+rVV10, with Löwdin's projections of the states", "program": "our DFT code", "known_error": "In our tests on 61 crystals, our DFT code and VASP agreed within 0.05 eV on a centre and 1 point on a share nine times in ten, but another choice of orbitals often changes a share by 10 to 60% of itself, and typically moves a centre by 0.1 eV, or by 0.3 for an early metal's d and 0.7 for a metal's p."}, "notes": ["Our DFT code projects the states on free atoms' orbitals, made orthogonal by Löwdin's method, and our own script averages over energy, so counts and shares are approximate.", "A shell's centre is the mean energy of the middle 80% of its filled states, over all its element's atoms, and its marks are the means around their 10% and 90% points. Its count includes its share of the bonds, so a formally empty shell has one too.", "Energies are from the valence-band top, and states are counted down to −12 eV, or −17 for Rb 4p, U 6d and Se 4p. A shell may have gaps between its marks, so its centre is a mean and needn't be a level. Weight in a distant band can pull a mark far out, and the centre too.", "In reality the 5f states of U are much changed by spin–orbit coupling and by correlation, which are left out, so their figures are only a rough guide.", "The shares of the highest filled and the lowest empty state are means over any states that are degenerate with them. Those within 0.3 eV can differ, since a flatter band nearby can outweigh that state.", "The rest of the states lies in shells that aren't named, such as most elements' outer s, or in no orbital, as between the atoms. Most metals' empty p shells aren't projected on, so their neighbours' counts and shares take in part of that weight.", "The d shell of U is wide enough to take in part of the neighbours' states, so its weight in the filled states can be too high.", "These states are calculated without spin–orbit coupling, which would split Au 5d, Rb 4p and Se 4p.", "The remaining notes are on the crystal's structure and ground state.", "A partly filled 5f shell has several states in r²SCAN, and a calculation can end in one that is up to 0.1 eV per atom above the lowest, with another gap and another ranking of the magnetic orders.", "The ground state's moments on uranium are the spins alone, without the orbital moments that spin–orbit coupling brings. The real moments on uranium, and their order, may be quite different, or they may vanish.", "r²SCAN puts the filled 5f levels of uranium too high and the empty ones too low, so the real gap may be much wider than r²SCAN's.", "The ground state leaves out spin–orbit coupling, which may narrow its gap.", "r²SCAN+rVV10 can choose the wrong magnetic order, or give one to a crystal that really has none."], "caution": "The crystal's structure or ground state is in some doubt; see the notes after the results.", "structure": {"cell": {"a": 4.171, "b": 15.013, "c": 10.738}, "sites": [["Rb", "4c", 0, 0.2517, 0.25], ["Au", "4c", 0, 0.5442, 0.25], ["U", "4a", 0, 0, 0], ["Se", "4c", 0, 0.9336, 0.25], ["Se", "8f", 0, 0.3707, 0.5438]], "relaxed_in": "r²SCAN+rVV10", "starting_structure": "a calculated one from the Materials Project"}, "values": {"filled_shells": {"Rb 4p": {"electrons_per_atom": 6.0, "centre_eV": -11.22, "lower_mark_eV": -11.3, "upper_mark_eV": -11.1}, "Au 5d": {"electrons_per_atom": 9.6, "centre_eV": -4.19, "lower_mark_eV": -5.2, "upper_mark_eV": -1.6}, "U 6d": {"electrons_per_atom": 2.4, "centre_eV": null, "lower_mark_eV": null, "upper_mark_eV": -1.7}, "U 5f": {"electrons_per_atom": 2.9, "centre_eV": -0.68, "lower_mark_eV": -2.2, "upper_mark_eV": -0.1}, "Se 4p": {"electrons_per_atom": 4.6, "centre_eV": -2.8, "lower_mark_eV": -5.1, "upper_mark_eV": -1.1}}, "shares_within_0.3_eV_of_the_valence_band_top_percent": {"U 5f": 87, "Se 4p": 10, "U 6d": 1, "Au 5d": 1, "the rest": 1}, "shares_within_0.3_eV_of_the_conduction_band_bottom_percent": {"U 5f": 83, "Se 4p": 8, "U 6d": 5, "Au 5d": 2, "the rest": 2}, "shares_of_the_highest_filled_state_percent": {"U 5f": 86, "Se 4p": 12, "Au 5d": 1, "the rest": 1}, "shares_of_the_lowest_empty_state_percent": {"U 5f": 84, "Se 4p": 8, "Au 5d": 3, "U 6d": 2, "the rest": 2}, "other_spins_edge_below_the_valence_band_top_eV": 0.46, "other_spins_edge_above_the_conduction_band_bottom_eV": 0.95, "top_and_bottom_have_opposite_spins": false}, "ground_state": {"method": "r²SCAN+rVV10", "program": "our DFT code", "energy_above_hull_meV_per_atom": 0, "magnetic_order": "ferromagnetic", "kind_of_order_is_decided_in_this_method": false}, "notes_on_the_results": {"notes": ["Part of U 6d lies far down, among the s bands, which pull its lower mark down to −13.0 eV, and can pull its centre too, which comes out at −4.30 eV, so neither is given as a value.", "The highest energy at which Rb 4p holds most of the states is −11.08 eV, and the next band begins 5.10 eV above that.", "The remaining notes are on the crystal's structure and ground state.", "The magnetic order is undecided, since the lowest states are too close to rank with confidence.", "The magnetic order is in doubt, since the runs that ranked the orders may have filled the orbitals differently."]}, "run_times": {"this_property": ["Our DFT code, r²SCAN+rVV10 single point with density of states (12 atoms, 147 k-points, 1,176-point k-mesh for the density of states, spin-polarised): 3.4 min on 16 vCPUs (AMD EPYC)."]}}